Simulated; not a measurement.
{"formula": "Mg2Rh5ZnB2", "space_group": "P4/mbm", "property": "vacancy", "of": {"defect": "Rh vacancy", "site": ["Rh", "8j", 0.071, 0.2162, 0.5], "charge": 0}, "method": {"name": "r²SCAN supercell, relaxed in a fixed cell", "program": "dft", "known_error": "In 25 pure metals the vacancy's energy was 0.3 eV from the measured one on average and up to 1.1 eV off; no alloy or metallic compound was checked, and of magnetic compounds only two oxides, whose O vacancies were 0.3 and 0.9 eV too high."}, "notes": ["It is in a supercell of 80 atoms that repeats every 11.0 Å.", "In the compound the chemical potential of Rh is at most its element's, and wherever it is lower, the vacancy costs less by as much.", "An element's sites are numbered in the order in which the structure lists them."], "values": {"formation_energy_with_its_atom_put_in_its_element_eV": 2.08, "the_same_with_no_atom_moved_eV": 2.3, "element_as": "fcc Rh (space group Fm-3m)", "change_of_net_moment_muB": 0.0}, "structure": {"cell": {"a": 9.329, "c": 2.907}, "sites": [["Mg", "4g", 0.1761, 0.6761, 0], ["Rh", "2c", 0, 0.5, 0.5], ["Rh", "8j", 0.071, 0.2162, 0.5], ["Zn", "2a", 0, 0, 0], ["B", "4g", 0.3727, 0.8727, 0]], "relaxed_in": "r²SCAN", "starting_structure": "a calculated one from the Materials Cloud three-dimensional crystals database, as copied in the data set Massive Atomic Diversity"}, "ground_state": {"method": "r²SCAN", "program": "dft", "energy_above_hull_meV_per_atom": 0, "magnetic_order": "none"}, "notes_on_the_results": {"notes": ["Of the sites that DFT relaxed, the cheapest is Rh2.", "Relaxing moves the nearest atoms: 2 B by 0.04 Å outwards.", "A learned potential (PET-OMat) gave DFT its first guesses, and found no other low minimum by pushing the atoms around this vacancy. Also relaxed: Rh1, 0.27 eV higher (its largest move is Rh's 0.10 Å). That comparison is only on the relaxation's coarser k-points."]}, "run_times": {"this_property": ["The learned potential PET-OMat, relaxations of a supercell with a vacancy (79 atoms, 2 defect positions): 39 s on 16 vCPUs (AMD EPYC).", "r²SCAN relaxation in a fixed cell, 3 runs (3×3×3 k-mesh, 4 steps): from 48 s (80 atoms) to 88 s (79 atoms) on 16 vCPUs, summing to 3.5 min.", "r²SCAN single point, 8 runs: from 31 s (20 atoms, 768 k-points) to 6.5 min (79 atoms, 192 k-points) on 16 vCPUs, summing to 16 min.", "r²SCAN single point (20 atoms, 108 k-points): 21 s on 4 vCPUs (Intel Xeon).", "Together these used 5.3 vCPU-hours.", "Its runs, timed or not, include those on the perfect crystal, but not any shared ones behind its element's energy."]}}